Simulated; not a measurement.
{"formula": "Zn4B6O13", "space_group": "I-43m", "property": "shifts of the vibrations at Γ with pressure", "method": {"name": "harmonic modes at Γ, from force constants by perturbation theory in r²SCAN, in cells with 2% less and more volume, with the shape and atoms relaxed", "program": "The DFT code, with our own scripts for the modes and their slopes", "known_error": "In our tests on 14 insulators without moments, half of 62 measured slopes, all under 10 cm⁻¹ per GPa, were met within 0.4, and nine in ten within 1.1."}, "notes": ["A Grüneisen parameter is −d ln ν/d ln V, and a slope is that times the frequency over the bulk modulus, both at zero pressure and 0 K.", "In our tests, two codes' Grüneisen parameters differed by up to 0.15 for lines above 170 cm⁻¹, and mostly by up to 0.4 for those from 90 to 150, and none under 90 was compared. For a line near 90 cm⁻¹ that pressure softens fast, they were −5.9 and −4.4.", "Polar modes are taken at their transverse frequencies.", "The remaining notes are on the crystal's structure and ground state.", "The gap in r²SCAN is typically 20 to 30% too narrow, by our tests."], "structure": {"cell": {"a": 7.462}, "sites": [["Zn", "8c", 0.1527, 0.1527, 0.1527], ["B", "12d", 0.25, 0.5, 0], ["O", "2a", 0, 0, 0], ["O", "24g", 0.14, 0.14, 0.4151]], "relaxed_in": "r²SCAN", "starting_structure": "a measured one from the Crystallography Open Database"}, "values": {"highest_mode_slope_cm-1_per_GPa": 4.8, "highest_mode_gruneisen_parameter": 0.89, "least_gruneisen_parameter_of_modes_from_50_cm-1": -0.7, "modes": [{"frequency_cm-1": 137, "symmetry": "T1", "allowed_in": "neither Raman nor infrared", "gruneisen_parameter": -0.7, "slope_cm-1_per_GPa": -0.5, "kinetic_energy_and_motion": "Zn 84%"}, {"frequency_cm-1": 180, "symmetry": "T2", "allowed_in": "Raman and infrared", "gruneisen_parameter": 0.94, "slope_cm-1_per_GPa": 0.8, "kinetic_energy_and_motion": "Zn 88%"}, {"frequency_cm-1": 180, "symmetry": "E", "allowed_in": "Raman", "gruneisen_parameter": 1.01, "slope_cm-1_per_GPa": 0.9, "kinetic_energy_and_motion": "Zn 98%"}, {"frequency_cm-1": 196, "symmetry": "T2", "allowed_in": "Raman and infrared", "gruneisen_parameter": 0.35, "slope_cm-1_per_GPa": 0.3, "kinetic_energy_and_motion": "O 56%, Zn 35%"}, {"frequency_cm-1": 253, "symmetry": "A1", "allowed_in": "Raman", "gruneisen_parameter": 2.16, "slope_cm-1_per_GPa": 2.7, "kinetic_energy_and_motion": "Zn 92%"}, {"frequency_cm-1": 277, "symmetry": "T2", "allowed_in": "Raman and infrared", "gruneisen_parameter": 0.25, "slope_cm-1_per_GPa": 0.3, "kinetic_energy_and_motion": "O 82%"}, {"frequency_cm-1": 288, "symmetry": "T1", "allowed_in": "neither Raman nor infrared", "gruneisen_parameter": 0.2, "slope_cm-1_per_GPa": 0.3, "kinetic_energy_and_motion": "O 83%"}, {"frequency_cm-1": 415, "symmetry": "E", "allowed_in": "Raman", "gruneisen_parameter": 0.61, "slope_cm-1_per_GPa": 1.3, "kinetic_energy_and_motion": "O 91%"}, {"frequency_cm-1": 419, "symmetry": "A2", "allowed_in": "neither Raman nor infrared", "gruneisen_parameter": 0.05, "slope_cm-1_per_GPa": 0.1, "kinetic_energy_and_motion": "O 57%, B 43%"}, {"frequency_cm-1": 422, "symmetry": "A1", "allowed_in": "Raman", "gruneisen_parameter": 0.55, "slope_cm-1_per_GPa": 1.1, "kinetic_energy_and_motion": "O 94%"}, {"frequency_cm-1": 450, "symmetry": "T1", "allowed_in": "neither Raman nor infrared", "gruneisen_parameter": 0.91, "slope_cm-1_per_GPa": 2.0, "kinetic_energy_and_motion": "O 75%, B 20%"}, {"frequency_cm-1": 465, "symmetry": "T2", "allowed_in": "Raman and infrared", "gruneisen_parameter": 0.93, "slope_cm-1_per_GPa": 2.1, "kinetic_energy_and_motion": "O 87%"}, {"frequency_cm-1": 470, "symmetry": "T2", "allowed_in": "Raman and infrared", "gruneisen_parameter": 2.78, "slope_cm-1_per_GPa": 6.5, "kinetic_energy_and_motion": "O 93%"}, {"frequency_cm-1": 652, "symmetry": "T2", "allowed_in": "Raman and infrared", "gruneisen_parameter": 1.28, "slope_cm-1_per_GPa": 4.2, "kinetic_energy_and_motion": "O 78%, B 19%"}, {"frequency_cm-1": 663, "symmetry": "T1", "allowed_in": "neither Raman nor infrared", "gruneisen_parameter": 0.42, "slope_cm-1_per_GPa": 1.4, "kinetic_energy_and_motion": "O 57%, B 42%"}, {"frequency_cm-1": 716, "symmetry": "T2", "allowed_in": "Raman and infrared", "gruneisen_parameter": 0.67, "slope_cm-1_per_GPa": 2.4, "kinetic_energy_and_motion": "O 68%, B 31%"}, {"frequency_cm-1": 724, "symmetry": "E", "allowed_in": "Raman", "gruneisen_parameter": 1.06, "slope_cm-1_per_GPa": 3.8, "kinetic_energy_and_motion": "O 99%"}, {"frequency_cm-1": 735, "symmetry": "A1", "allowed_in": "Raman", "gruneisen_parameter": 1.18, "slope_cm-1_per_GPa": 4.3, "kinetic_energy_and_motion": "O 98%"}, {"frequency_cm-1": 800, "symmetry": "T1", "allowed_in": "neither Raman nor infrared", "gruneisen_parameter": 1.04, "slope_cm-1_per_GPa": 4.1, "kinetic_energy_and_motion": "O 69%, B 31%"}, {"frequency_cm-1": 840, "symmetry": "E", "allowed_in": "Raman", "gruneisen_parameter": 0.91, "slope_cm-1_per_GPa": 3.8, "kinetic_energy_and_motion": "O 58%, B 42%"}, {"frequency_cm-1": 886, "symmetry": "A2", "allowed_in": "neither Raman nor infrared", "gruneisen_parameter": 1.55, "slope_cm-1_per_GPa": 6.8, "kinetic_energy_and_motion": "B 57%, O 43%; stretches B–O"}, {"frequency_cm-1": 906, "symmetry": "T2", "allowed_in": "Raman and infrared", "gruneisen_parameter": 1.6, "slope_cm-1_per_GPa": 7.2, "kinetic_energy_and_motion": "B 51%, O 49%; stretches B–O"}, {"frequency_cm-1": 915, "symmetry": "T1", "allowed_in": "neither Raman nor infrared", "gruneisen_parameter": 1.5, "slope_cm-1_per_GPa": 6.8, "kinetic_energy_and_motion": "B 50%, O 50%; stretches B–O"}, {"frequency_cm-1": 1039, "symmetry": "T2", "allowed_in": "Raman and infrared", "gruneisen_parameter": 0.86, "slope_cm-1_per_GPa": 4.5, "kinetic_energy_and_motion": "B 84%, O 16%; stretches B–O"}, {"frequency_cm-1": 1071, "symmetry": "T2", "allowed_in": "Raman and infrared", "gruneisen_parameter": 0.85, "slope_cm-1_per_GPa": 4.5, "kinetic_energy_and_motion": "B 80%, O 20%; stretches B–O"}, {"frequency_cm-1": 1073, "symmetry": "T1", "allowed_in": "neither Raman nor infrared", "gruneisen_parameter": 1.01, "slope_cm-1_per_GPa": 5.4, "kinetic_energy_and_motion": "O 52%, B 47%; stretches B–O"}, {"frequency_cm-1": 1085, "symmetry": "E", "allowed_in": "Raman", "gruneisen_parameter": 0.89, "slope_cm-1_per_GPa": 4.8, "kinetic_energy_and_motion": "O 51%, B 49%; stretches B–O"}], "bulk_modulus_GPa": 201}, "measured": ["Measured: bulk modulus 196 GPa (from ultrasonic elastic constants)."], "ground_state": {"method": "r²SCAN", "program": "dft", "energy_above_hull_meV_per_atom": 0, "magnetic_order": "none"}, "notes_on_the_results": {"notes": ["A separate calculation of its harmonic spectrum, by frozen waves, found no imaginary mode at its own wavevectors."]}, "run_times": {"this_property": ["r²SCAN relaxation in a fixed cell, 3 runs (23 atoms, 6×6×6 k-mesh): from 7 s (1 step) to 13 s (4 steps) on 16 vCPUs (AMD EPYC), summing to 29 s.", "r²SCAN DFPT Γ-point phonons with their ground state, 3 runs (23 atoms, 4×4×4 k-mesh): 23 to 38 s each on 16 vCPUs (AMD EPYC), summing to 90 s.", "Together these used 32 vCPU-minutes."]}}